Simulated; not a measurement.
{"formula": "MoSi2", "space_group": "P6_222", "property": "point defect", "of": {"defect": "N on Si's site"}, "method": {"name": "HSE06 supercell at one k-point, with the atoms relaxed from where r²SCAN left them after a search in PBEsol, and corrected for its size, with r²SCAN's changes of energy in a larger supercell of 162 atoms", "program": "VASP 6.6.1, with our DFT code for the band gap and the permittivities, and pydefect 0.10.1 for the correction", "known_error": "Twenty donors' levels were 0.13 eV from measured ones on average, but the eight deeper than 0.1 eV were 0.3 off and the worst 1.2; those tests had no larger supercell and no relaxation in the hybrid."}, "notes": ["Charges from +1 to −3 were calculated, in a supercell of 72 atoms whose images lie 10.3 Å apart. There, at one mean-value k-point, away from Γ, VASP relaxed 30 defect structures with PBEsol, and then, with r²SCAN, the best at each charge that the defect held. A relaxation stops, often at its first step in the second functional, once it is predicted to gain under 4 meV more in the first or 8 meV in the second, and that gain is counted. One that runs out of steps may have up to 50 meV left. The size correction (after Kumagai and Oba) uses a static permittivity of 47 to 55 by axis.", "Only the nearest neighbours are listed, so longer bonds may be left out.", "The remaining notes are on the crystal's structure and ground state.", "A real form can lie above another if it is made at high pressure or temperature. DFT can also misrank two forms, as r²SCAN puts rutile above anatase, and hcp Co above bcc.", "In an intermetallic compound, boride, carbide or silicide of a transition metal, the gap in r²SCAN can be too wide as well as too narrow."], "caution": "Some of these results are doubtful; see the notes after them.", "values": {"host_band_gap_eV": 0.54, "stable_charges": null, "transition_levels": [{"charges": "0/-1", "above_valence_band_eV": null, "below_conduction_band_eV": null}, {"charges": "-1/-3", "above_valence_band_eV": null, "below_conduction_band_eV": null}]}, "structure": {"cell": {"a": 4.584, "c": 6.576}, "sites": [["Mo", "3c", 0.5, 0, 0], ["Si", "6i", 0.1639, 0.3278, 0]], "relaxed_in": "r²SCAN", "starting_structure": "a calculated one from the Materials Project"}, "ground_state": {"method": "r²SCAN", "program": "our DFT code", "energy_above_hull_meV_per_atom": 30, "magnetic_order": "none"}, "notes_on_the_results": {"notes": ["VASP then relaxed the perfect cell and four of the defect's structures in HSE06, on the same lattice. The perfect cell's atoms hardly moved. The valence-band top is the perfect cell's highest level, moved by r²SCAN's step from its k-point to the true top, and the gap of 0.5 eV is HSE06's by our DFT code.", "With r²SCAN, VASP also relaxed the states that are stable or nearly so in a larger supercell, of 162 atoms whose images lie 13.2 Å apart, and corrected them likewise. That changed their energies by −0.01 eV at −1 and +0.03 eV at −3. HSE06 wasn't run in that cell, and its energies at those charges are given the same changes.", "As the Fermi level rises through the gap, the defect's charge seems to go from 0 to −1, then −3. (0/−1) isn't settled, and came out shallow: no deeper state of its hole was found, and a hydrogen-like model with a calculated band mass of 0.49 free-electron masses binds it by under 0.01 eV. (−1/−3) isn't settled: at a charge of −2, its hole might trap itself in so polar a crystal, and no distortion that would trap it was calculated. Whatever that state's energy, the charges −1 and −3 cross 0.22 eV above the valence-band top and 0.32 eV below the conduction-band bottom. The charge of −1 may not be stable at all, since the state at a charge of −2 may lie lower. No positive state was found to be stable in the gap.", "Counting from the valence-band top, the study from r²SCAN's energies, in the same gap, has (0/−1) shallow, under 0.01 eV from the valence-band top by a hydrogen-like model; (−1/−3) unsettled at 0.31 eV. Not all of that study's levels are settled.", "At a charge of −1, it has 2 Si at 1.72 to 2.74 Å and 3 Mo at 2.00 to 2.21 Å, where Si had 5 Si at 2.55 to 2.67 Å and 5 Mo at 2.57 to 2.67 Å, and lies 1.2 Å off the site. At a charge of −3, it has 3 Si at 1.75 to 1.97 Å and 2 Mo at 2.14 to 2.19 Å, where Si had 5 Si at 2.55 to 2.67 Å and 5 Mo at 2.57 to 2.67 Å, and lies 1.6 Å off the site.", "In HSE06 some of the charge is in a band at a charge of 0, so that state is left out.", "The defect's own relaxation in HSE06 gained 0.01 eV at −1 and 0.01 eV at −3.", "These further numbers aren't settled. A state at a charge of 0 isn't counted, since some of the charge is in a band. A state at a charge of −2 isn't counted, since a carrier is held only weakly or loosely, and a distortion that wasn't calculated might trap it. If they are counted, then by HSE06's own states, at 0, −1, −2 and −3, (0/−1) lies 0.10 eV inside the valence band, the metastable (−2/−3) lies 0.04 eV above the valence-band top and the uncounted state at a charge of −2 misses being stable by 0.18 eV. The energy of so spread a hole depends on the cell. At its one k-point, the perfect crystal's highest filled level lies 0.34 eV below the valence-band top, and the hole gains up to 0.14 eV by exchange with itself.", "The study in r²SCAN has this doubt. By a count of its electrons it could be a donor, but no run at a positive charge gave a state that is counted. r²SCAN's valence band lies above HSE06's, and may cover a donor level. So any level near that band may be wrong, and a positive charge may be stable.", "The remaining notes are on the crystal's structure and ground state.", "The crystal lies 30 meV per atom above another structure of this formula, a measured one (COD 1010282) in space group I4/mmm."]}, "run_times": {"this_property": ["Our DFT code, r²SCAN single point (9 atoms, 100 k-points): 3 s on 4 vCPUs (Intel Xeon 6975P-C).", "Our DFT code, HSE06 single point with band energies (9 atoms, 144 k-points, bands at 1 k-point): 24 s on 16 vCPUs (AMD EPYC).", "Our DFT code, r²SCAN single point with band energies (9 atoms, 245 k-points, bands at 4 k-points): 6 s on 4 vCPUs (AMD EPYC).", "Our DFT code, r²SCAN DFPT Γ-point phonons, permittivity and Born charges with their ground state (9 atoms, 384 k-points, 1,152-point k-mesh for the density and further k-points of its own for the field's response): 2.8 min on 4 vCPUs (Intel Xeon Platinum 8488C).", "pydefect, finite-size charge corrections, 35 runs: 2 to 4 s each on 4 vCPUs, summing to 79 s.", "Its runs, timed or not, include those on the perfect crystal, and the semilocal search for the defect's structures."]}}